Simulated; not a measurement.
{"material": "amorphous SiO₂/largely crystalline HfO₂ with an oxide layer of 75% Be and 25% Ta", "family": "dipole layers between amorphous silica and largely crystalline hafnia", "design": {"dopant": "Be", "codopant": "Ta", "share": 25}, "added_cations_1e14_per_cm2": {"Be": 5.44, "Ta": 1.81}, "method": "Learned potentials made this structure. NEP89 quenched the two films, and PET-MAD relaxed them, and then, with every mass set to 25 u, melted the middle of the stack at 5000 K, held it at 3200 K for 4.5 ps, cooled it to 1400 K in 9 ps and then to 100 K, and relaxed it. r²SCAN at 500 eV (PAW, Γ point, dipole correction) then relaxed it for up to 12 steps, towards 0.12 eV/Å. Atoms tagged 0 stayed where the potentials put them, and those tagged 2 moved as one body. The undoped stacks' and crystalline oxides' values were calculated beforehand in the DFT code, with the same PAW files. A threshold shift is the vacuum step of a blank, which is the same stack with a layer of HfO₂, less this stack's.", "check_against_measurements": "This method missed its check: for six elements, differences between mean shifts were 0.32 V off, where 0.25 was allowed and predicting no change gives 0.44. That supports a large change's direction, and not its size. The other quantities are unchecked. No measured shift was compared for Be.", "limits": "There is no silicon channel, gate metal or fixed charge, and the layer was put at the interface by hand. The potentials have no explicit long-range electrostatics. PET-MAD's energies favour large dipoles more than r²SCAN's do, so it probably exaggerates differences between layers. The slab's free faces can set its gap. The melt's height is fixed by an assumed volume for each oxide, which the added thickness mostly repeats.", "note": "This is one small glass. Its step scatters from glass to glass by 0.6 to 1.2 V, depending on the layer, so only the mean of many is a prediction. A state's shares are as the DFT code divides it among the atoms, and another division would give other shares.", "zero_of_the_shifts": "The blank only adds HfO₂ to HfO₂, which should shift nothing, yet its vacuum step lies 0.26 ± 0.05 V from that of the stack with no layer, for an unknown cause. So the zero of these shifts is unsure by about that much, and those from the blank were mostly more negative than the measured ones.", "threshold_shift_of_all_cells_V": {"mean": 0.172, "standard_error": 0.075, "cells": 128, "mean_from_the_stack_with_no_layer": 0.437}, "r2SCAN": {"vacuum_step_hafnia_less_silica_eV": -2.124, "slab_gap_eV": 3.431, "highest_filled_state_shares": {"Si": 0.03, "O": 0.94, "Hf": 0.0, "Ta": 0.0, "Be": 0.02}, "lowest_empty_state_shares": {"Si": 0.0, "O": 0.39, "Hf": 0.55, "Ta": 0.06, "Be": 0.0}, "threshold_shift_V": 0.523, "largest_force_left_eV_per_angstrom": 0.111, "dopants": {"Be": {"effective_coordination_number": 2.97, "oxygen_bond_angstrom": 1.555, "share_of_its_oxygens_on_Si": 0.75, "share_of_its_oxygens_on_Hf": 0.25}, "Ta": {"effective_coordination_number": 5.45, "oxygen_bond_angstrom": 1.982, "share_of_its_oxygens_on_Si": 0.67, "share_of_its_oxygens_on_Hf": 0.33}}, "Si_O_Si_bridges": 38, "oxygens_on_one_Si": 21, "O_O_bonds": 0}, "structure_from_the_learned_potentials": {"cell_angstrom": [10.5, 10.5, 28.0], "elements": "Si Si Si Si O Si O O O O O O O O Si O Si O O O O Si Si O Si O Si Si O Si O Si O O Si O O Si Si O Si O O O Si O Si O O O O O O O O Si O O O Si O O O O O O Si O O O Si O O O O Hf Hf Hf O O Hf O Hf O Hf O O Hf O O Hf Hf O O Hf Hf O O Hf Hf O O O O Hf O O Hf O Hf O O Hf O O O O O O O Hf O O O O Hf Hf O O O O O Hf Hf O O O O O O O O Hf Hf Ta Be O Ta O O Be O Be O O O O O Be Be O O Be", "tags": "1011010101001010100110011001000000101001000111001101111100101101010111101222222221111221111221211111112211122121212122121112112122111222121222221111111111111111111", "positions_angstrom": [[7.092, 10.046, 13.912], [0.029, 0.477, 6.267], [3.891, 0.476, 11.65], [2.072, 2.314, 9.916], [0.359, 4.674, 5.628], [9.944, 3.422, 10.923], [9.82, 3.483, 7.65], [7.552, 1.48, 11.445], [0.684, 6.24, 7.837], [7.514, 9.568, 12.407], [0.181, 1.954, 5.615], [3.672, 9.9, 7.919], [10.376, 7.369, 10.08], [10.15, 7.222, 5.639], [4.526, 3.869, 9.566], [7.643, 7.976, 5.717], [10.313, 6.055, 9.219], [6.54, 6.491, 7.515], [8.519, 3.264, 5.347], [4.487, 10.05, 10.487], [0.893, 6.643, 15.231], [5.299, 6.483, 8.526], [2.772, 0.63, 7.318], [5.087, 1.291, 12.362], [8.382, 0.128, 11.481], [7.267, 3.893, 7.569], [9.726, 9.904, 8.788], [5.8, 4.967, 15.386], [4.418, 3.445, 8.018], [9.18, 8.419, 6.143], [9.658, 9.838, 5.467], [4.358, 3.107, 6.448], [4.987, 6.878, 5.436], [2.139, 1.494, 8.546], [9.82, 6.8, 15.549], [1.559, 10.446, 6.475], [2.988, 7.892, 16.462], [0.732, 6.16, 6.207], [6.57, 6.749, 5.926], [5.187, 7.993, 9.108], [3.713, 6.039, 6.099], [9.44, 8.628, 7.762], [3.912, 6.239, 7.703], [5.393, 2.877, 10.409], [3.982, 9.064, 9.292], [3.056, 7.036, 13.82], [8.556, 4.02, 8.524], [9.779, 0.637, 7.711], [7.485, 8.767, 14.894], [3.02, 10.287, 12.842], [2.232, 6.563, 5.706], [0.544, 2.37, 10.39], [5.211, 5.352, 9.683], [6.008, 0.066, 17.077], [8.624, 3.345, 9.98], [1.206, 8.248, 10.512], [7.074, 5.351, 5.276], [8.817, 5.601, 8.847], [9.61, 3.248, 12.492], [9.993, 3.36, 6.038], [0.284, 4.839, 10.385], [2.845, 1.523, 11.048], [3.708, 4.437, 5.751], [0.61, 9.636, 9.58], [3.584, 1.677, 6.359], [8.804, 6.578, 14.387], [7.146, 3.866, 5.944], [2.83, 3.831, 9.931], [2.655, 8.34, 9.762], [8.603, 10.104, 9.954], [2.231, 7.576, 15.031], [5.812, 2.971, 5.714], [0.716, 0.523, 18.881], [0.716, 6.667, 22.671], [7.72, 6.667, 22.664], [4.219, 0.048, 21.194], [5.968, 2.712, 22.294], [7.719, 0.05, 21.195], [5.969, 4.183, 20.901], [9.471, 6.712, 20.708], [9.468, 2.712, 22.301], [5.916, 8.048, 16.985], [4.32, 9.306, 17.306], [0.667, 5.656, 19.086], [0.582, 9.731, 16.757], [5.97, 6.711, 20.708], [9.469, 4.183, 20.91], [3.912, 4.291, 17.38], [1.184, 3.764, 15.226], [4.209, 5.504, 19.052], [7.632, 9.269, 16.912], [7.719, 5.298, 21.191], [7.715, 3.86, 22.721], [0.776, 8.19, 18.259], [0.719, 5.3, 21.197], [0.642, 4.285, 17.024], [4.506, 2.654, 18.394], [1.498, 9.057, 14.819], [2.565, 3.28, 13.987], [2.603, 1.377, 18.562], [9.612, 5.738, 16.828], [7.586, 2.424, 17.647], [2.465, 1.463, 20.711], [2.468, 9.436, 20.91], [9.318, 1.492, 18.593], [9.231, 2.888, 15.52], [2.452, 4.653, 12.482], [0.717, 0.05, 21.197], [5.97, 1.46, 20.711], [6.019, 6.717, 18.542], [2.465, 6.714, 20.713], [2.317, 5.513, 17.213], [4.219, 5.299, 21.192], [9.286, 0.081, 17.133], [4.22, 6.665, 22.667], [5.591, 10.34, 14.359], [9.468, 9.434, 20.905], [4.22, 3.858, 22.719], [4.267, 0.179, 19.016], [5.97, 9.432, 20.904], [6.078, 1.435, 18.546], [7.685, 0.3, 19.166], [7.758, 5.648, 19.076], [0.718, 1.418, 22.672], [9.578, 8.213, 16.374], [9.444, 6.803, 18.624], [2.468, 2.712, 22.297], [10.161, 3.174, 18.273], [7.717, 9.109, 22.721], [0.716, 9.11, 22.722], [2.526, 10.485, 17.073], [5.743, 5.327, 17.055], [2.366, 6.962, 18.579], [2.467, 7.962, 22.298], [4.219, 9.107, 22.721], [0.719, 3.86, 22.724], [7.873, 8.093, 18.507], [7.719, 1.417, 22.67], [4.139, 8.03, 18.805], [4.218, 1.416, 22.666], [2.469, 4.185, 20.908], [9.468, 1.463, 20.714], [5.969, 7.961, 22.294], [9.468, 7.961, 22.294], [9.643, 1.913, 13.996], [4.82, 1.071, 13.941], [3.787, 1.924, 14.59], [1.143, 10.298, 13.253], [2.221, 3.008, 17.56], [0.955, 8.906, 12.015], [1.839, 5.114, 11.059], [6.744, 3.685, 15.331], [7.8, 3.041, 16.182], [8.016, 0.887, 14.257], [0.094, 0.41, 14.934], [4.199, 4.477, 15.322], [9.8, 0.398, 12.373], [6.182, 6.261, 14.56], [7.393, 7.148, 14.472], [2.571, 6.261, 12.625], [1.194, 1.813, 13.312], [1.929, 6.66, 11.279], [6.14, 1.973, 11.364]]}, "structure_after_r2SCAN": {"cell_angstrom": [10.5, 10.5, 28.0], "elements": "Si Si Si Si O Si O O O O O O O O Si O Si O O O O Si Si O Si O Si Si O Si O Si O O Si O O Si Si O Si O O O Si O Si O O O O O O O O Si O O O Si O O O O O O Si O O O Si O O O O Hf Hf Hf O O Hf O Hf O Hf O O Hf O O Hf Hf O O Hf Hf O O Hf Hf O O O O Hf O O Hf O Hf O O Hf O O O O O O O Hf O O O O Hf Hf O O O O O Hf Hf O O O O O O O O Hf Hf Ta Be O Ta O O Be O Be O O O O O Be Be O O Be", "tags": "1011010101001010100110011001000000101001000111001101111100101101010111101222222221111221111221211111112211122121212122121112112122111222121222221111111111111111111", "positions_angstrom": [[7.065, 10.075, 13.831], [0.029, 0.477, 6.267], [3.911, 0.52, 11.595], [2.076, 2.348, 9.885], [0.359, 4.674, 5.628], [9.958, 3.449, 10.883], [9.82, 3.483, 7.65], [7.539, 1.518, 11.434], [0.684, 6.24, 7.837], [7.466, 9.594, 12.328], [0.181, 1.954, 5.615], [3.672, 9.9, 7.919], [10.359, 7.38, 10.061], [10.15, 7.222, 5.639], [4.523, 3.891, 9.552], [7.643, 7.976, 5.717], [10.307, 6.064, 9.206], [6.54, 6.491, 7.515], [8.519, 3.264, 5.347], [4.57, 10.147, 10.427], [0.871, 6.649, 15.024], [5.299, 6.483, 8.526], [2.772, 0.63, 7.318], [5.074, 1.34, 12.368], [8.351, 0.156, 11.429], [7.267, 3.893, 7.569], [9.726, 9.904, 8.788], [5.792, 5.007, 15.149], [4.418, 3.445, 8.018], [9.18, 8.419, 6.143], [9.658, 9.838, 5.467], [4.358, 3.107, 6.448], [4.987, 6.878, 5.436], [2.139, 1.494, 8.546], [9.798, 6.822, 15.336], [1.559, 10.446, 6.475], [2.969, 7.874, 16.298], [0.732, 6.16, 6.207], [6.57, 6.749, 5.926], [5.189, 7.996, 9.114], [3.713, 6.039, 6.099], [9.44, 8.628, 7.762], [3.912, 6.239, 7.703], [5.373, 2.908, 10.418], [4.023, 9.103, 9.295], [3.074, 7.089, 13.662], [8.556, 4.02, 8.524], [9.779, 0.637, 7.711], [7.493, 8.788, 14.78], [3.003, 10.277, 12.722], [2.232, 6.563, 5.706], [0.554, 2.387, 10.372], [5.216, 5.363, 9.686], [5.978, 0.093, 16.887], [8.624, 3.342, 9.974], [1.209, 8.237, 10.487], [7.074, 5.351, 5.276], [8.817, 5.601, 8.847], [9.625, 3.291, 12.453], [9.993, 3.36, 6.038], [0.296, 4.844, 10.344], [2.89, 1.613, 11.03], [3.708, 4.437, 5.751], [0.604, 9.637, 9.58], [3.584, 1.677, 6.359], [8.803, 6.654, 14.148], [7.146, 3.866, 5.944], [2.81, 3.879, 9.874], [2.691, 8.459, 9.841], [8.578, 10.127, 9.917], [2.21, 7.582, 14.863], [5.812, 2.971, 5.714], [0.691, 0.532, 18.641], [0.685, 6.687, 22.43], [7.688, 6.687, 22.423], [4.188, 0.068, 20.952], [5.937, 2.733, 22.053], [7.687, 0.07, 20.954], [5.937, 4.203, 20.66], [9.44, 6.732, 20.467], [9.436, 2.732, 22.059], [5.906, 8.072, 16.801], [4.306, 9.32, 17.103], [0.64, 5.664, 18.848], [0.572, 9.744, 16.632], [5.938, 6.731, 20.467], [9.438, 4.203, 20.669], [3.876, 4.299, 17.122], [1.173, 3.775, 14.973], [4.17, 5.507, 18.807], [7.615, 9.316, 16.789], [7.688, 5.318, 20.95], [7.683, 3.88, 22.48], [0.768, 8.198, 18.097], [0.688, 5.32, 20.955], [0.605, 4.275, 16.774], [4.459, 2.673, 18.162], [1.475, 9.067, 14.711], [2.591, 3.24, 13.816], [2.587, 1.404, 18.319], [9.574, 5.729, 16.583], [7.552, 2.474, 17.454], [2.434, 1.484, 20.47], [2.436, 9.456, 20.669], [9.283, 1.531, 18.364], [9.236, 2.932, 15.421], [2.517, 4.669, 12.369], [0.685, 0.07, 20.956], [5.939, 1.48, 20.47], [5.998, 6.722, 18.308], [2.434, 6.734, 20.472], [2.285, 5.505, 16.964], [4.187, 5.319, 20.951], [9.268, 0.095, 16.945], [4.189, 6.685, 22.425], [5.555, 10.31, 14.289], [9.436, 9.455, 20.664], [4.188, 3.878, 22.478], [4.244, 0.206, 18.8], [5.938, 9.452, 20.663], [6.039, 1.473, 18.323], [7.646, 0.308, 18.92], [7.733, 5.644, 18.835], [0.687, 1.438, 22.43], [9.564, 8.189, 16.249], [9.428, 6.811, 18.372], [2.437, 2.732, 22.056], [10.171, 3.185, 18.079], [7.686, 9.129, 22.48], [0.684, 9.13, 22.481], [2.522, 10.489, 16.876], [5.7, 5.363, 16.812], [2.363, 6.954, 18.34], [2.436, 7.982, 22.057], [4.188, 9.127, 22.479], [0.687, 3.88, 22.483], [7.846, 8.094, 18.342], [7.687, 1.437, 22.429], [4.117, 8.052, 18.608], [4.186, 1.436, 22.424], [2.437, 4.205, 20.666], [9.437, 1.483, 20.473], [5.938, 7.981, 22.053], [9.436, 7.981, 22.053], [9.644, 1.927, 13.904], [4.795, 1.062, 13.93], [3.749, 1.892, 14.584], [1.132, 10.296, 13.154], [2.192, 3.018, 17.305], [0.912, 8.851, 12.003], [1.888, 5.097, 10.946], [6.754, 3.736, 15.114], [7.781, 3.096, 16.002], [7.996, 0.902, 14.207], [0.118, 0.461, 14.844], [4.198, 4.491, 15.065], [9.773, 0.405, 12.313], [6.181, 6.31, 14.34], [7.388, 7.204, 14.256], [2.611, 6.269, 12.486], [1.188, 1.802, 13.168], [1.954, 6.649, 11.148], [6.127, 2.013, 11.365]]}, "run_times": ["melt and quench of 2 cells with the learned potential PET-MAD, 64 runs (163 atoms): 3,108 to 7,064 s each on 4 vCPUs (AMD EPYC).", "r²SCAN relaxation, 128 runs (163 atoms): 104 to 1,560 s each on 16 vCPUs (AMD EPYC, Intel Xeon).", "HSE06 single point, 4 runs (163 atoms): 369 to 661 s each on 16 vCPUs (AMD EPYC, Intel Xeon)."]}